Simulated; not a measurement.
{"formula": "SrBi2Ta2O9", "space_group": "Aea2", "property": "dielectric response", "method": {"name": "r²SCAN perturbation theory, at 0 K", "program": "dft", "known_error": "In our tests of r²SCAN on salts of Pb or Bi, without spin–orbit coupling, no electronic permittivity under 10 was compared with a measurement."}, "notes": ["r²SCAN can greatly overstate the polar distortion of a salt of Pb or Bi, and the frequencies and the static permittivity may then be well off.", "The indices and the reflectance, at normal incidence, hold well below the gap and above the vibrations, and the polarisability is by Clausius and Mossotti's relation. A single permittivity is a mean over directions, and the single index and the reflectance follow from the mean electronic permittivity. The principal indices are listed lowest first, and the birefringence is their spread.", "Tensors have x along a and y in the plane of a and b, and a Born tensor is that of the atom at its site's listed position, with a row for each direction of the field. An element's sites are numbered in the structure's order.", "The listed frequencies are harmonic, at Γ and transverse, with each degenerate set given once, and a negative one is imaginary. Stability away from Γ wasn't calculated."], "values": {"static_permittivity": null, "electronic_permittivity": 5.11, "ionic_permittivity": null, "refractive_index": 2.26, "principal_refractive_indices": [2.24, 2.265, 2.274], "birefringence": 0.034, "reflectance_below_the_gap": 0.149, "electronic_polarisability_Å3_per_formula_unit": 26.9, "static_permittivity_tensor": null, "electronic_permittivity_tensor": [[5.13, 0, 0], [0, 5.02, 0], [0, 0, 5.17]], "born_charges_e": [{"site": "Sr", "mean": 2.56, "tensor": [[2.54, 0.01, 0], [-0.02, 2.62, 0], [0, 0, 2.52]]}, {"site": "Bi", "mean": 4.31, "tensor": [[4.43, 0.08, 0.05], [0.13, 3.75, -0.76], [0.1, -0.15, 4.76]]}, {"site": "Ta", "mean": 7.69, "tensor": [[7.66, -0.1, -0.13], [-0.06, 7.77, -0.36], [0.17, -0.29, 7.63]]}, {"site": "O1", "mean": -3.13, "tensor": [[-2.04, 0.07, 0], [-0.02, -5.29, 0], [0, 0, -2.05]]}, {"site": "O2", "mean": -2.89, "tensor": [[-1.81, 0.16, 0.06], [0.19, -4.51, 1.08], [0.05, 0.53, -2.34]]}, {"site": "O3", "mean": -3.08, "tensor": [[-3.81, -0.08, 2.1], [-0.11, -1.72, 0.08], [2.1, -0.03, -3.71]]}, {"site": "O4", "mean": -3.07, "tensor": [[-3.72, -0.04, -2.07], [-0.09, -1.74, -0.12], [-2.09, -0.06, -3.76]]}, {"site": "O5", "mean": -2.68, "tensor": [[-3.0, 0.79, 0.03], [0.36, -2.22, -0.08], [-0.04, -0.07, -2.82]]}], "infrared_active_frequencies_cm-1": [-49, 19, 30, 48, 49, 60, 71, 77, 84, 87, 121, 124, 124, 127, 128, 131, 139, 148, 155, 157, 162, 164, 178, 188, 194, 203, 207, 213, 235, 245, 248, 274, 274, 279, 285, 295, 302, 308, 329, 350, 357, 369, 404, 430, 433, 436, 438, 475, 483, 516, 527, 597, 601, 611, 641, 644, 647, 656, 763, 782, 937], "permittivity_that_each_adds": null, "other_optical_frequencies_cm-1": [59, 75, 84, 95, 108, 131, 188, 201, 223, 238, 268, 297, 346, 441, 442, 450, 561, 586, 655, 934], "highest_polar_longitudinal_frequency_cm-1": 937}, "measured": ["Measured on SrBi2Ta2O9 (Cmc21): electronic permittivity 5.3.", "Measured on SrBi2Ta2O9 (Cmc21): refractive index 2.25 (film, at 1064 nm)."], "structure": {"cell": {"a": 5.554, "b": 25.159, "c": 5.585}, "sites": [["Sr", "4a", 0, 0, 0], ["Bi", "8b", -0.0065, 0.2003, 0.1081], ["Ta", "8b", -0.0004, 0.0833, 0.5016], ["O", "4a", 0, 0, 0.4866], ["O", "8b", -0.0113, 0.158, 0.477], ["O", "8b", 0.2384, 0.076, 0.2304], ["O", "8b", 0.2405, 0.4256, 0.2508], ["O", "8b", 0.2545, 0.2499, 0.8035]], "relaxed_in": "r²SCAN", "starting_structure": "a calculated one from the Open Quantum Materials Database"}, "ground_state": {"method": "r²SCAN", "program": "dft", "energy_above_hull_meV_per_atom": 5, "magnetic_order": "none"}, "notes_on_the_results": {"notes": ["The static permittivity is too unsure to count as a result. A vibration at Γ is imaginary, at 49i cm⁻¹, so in r²SCAN the crystal would distort, unless zero-point motion or heat holds it. The ions' response holds only at a minimum. Moving the atoms along the vibration at 49i cm⁻¹ would lower the space group to Pc. From the electrons and the real vibrations alone, the static permittivity would be 59.4 along a, 63.7 along b and 43.5 along c, with a mean of 55.6.", "The lowest optical vibration's kinetic energy is 93% O, and the highest one's 100% O.", "By site, the lowest vibration's kinetic energy is 31% O2, 29% O3, 18% O1 and 15% O4.", "The remaining notes are on the crystal's structure and ground state.", "The crystal lies 5 meV per atom above another structure of this formula, a measured one (COD 1525918) in space group Cmc2_1.", "Without spin–orbit coupling, a wide gap in r²SCAN of an oxide of Bi is typically within about 10% of the measured edge of absorption."]}, "run_times": {"this_property": ["r²SCAN DFPT Γ-point phonons, permittivity and Born charges with their ground state (28 atoms, 48 k-points, further k-points of its own for the field's response): 3.2 min on 16 vCPUs (AMD EPYC)."]}}